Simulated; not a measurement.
{"what": "The passage of one Cu atom through monolayer 1H-WS₂ with two S vacancies, one in each face and as close as they can be.", "series": ["Metals through monolayer 1H-WS₂ with two S vacancies, one in each face and as close as they can be (the metal changes)", "Cu through openings in monolayer 1H-WS₂ (the opening changes)", "Cu through sheets with two chalcogen vacancies, one in each face and as close as they can be (the sheet changes)"], "method": "Plane-wave PAW DFT in our DFT code, with a smooth cutoff about 450 eV, Gaussian smearing of 0.01 eV, a dipole correction and a search for lower electronic states at each minimum and top. Structures, and every value that names no other method, are from r²SCAN+rVV10 on Γ alone, at its own lattice constant. The values of HSE06+rVV10, rev-vdW-DF2, RPBE are single points at those structures, and not their own minima or saddles. HSE06's rVV10 has our DFT code's own fitted damping. RPBE has no dispersion. Each value under energies includes the change that r²SCAN+rVV10 gave on a Γ-centred 3×3 k-mesh. The periodic cell is neutral, with one guest, and the sheet free-standing, with no substrate, metal film or field. Energies are static, with no zero-point or thermal terms, and with collinear spin and no spin–orbit coupling.", "search": "The learned potential PET-MAD-S 1.6 proposed the structures: it dropped the atom on up to ten spots of each face (or of one, where they're alike) and put it at 16 random places in the sheet, all within 2.4 Å of the defect's middle, and relaxed 10 ways through, of which 2 had their minima relaxed in DFT. The minima and tops given here were then relaxed in r²SCAN+rVV10, with every atom free and the cell fixed, the tops by a climbing elastic band. The atom was also dropped into the widest channel in r²SCAN+rVV10 itself. The path is the lowest over all those hops, which may be joined through copies by symmetry. Hops that looked far lower than the highest weren't climbed. No path was tried on which the atom stays behind in place of one of the sheet's, so a lower route may exist.", "lab_check": "The barriers are unchecked, as we found no measured one for a metal's passage through a known opening. Against related measurements, mostly on supported sheets or bulk crystals, r²SCAN+rVV10 missed two of our marks. Taking a top under the free atom's energy plus 0.3 eV as passable, it gave 4 of 5 reported outcomes (3 of them inferred with DFT's help), but not the only one that was blocked, Au at bilayer silica. For K on graphene it gave a binding 46% (0.46 eV) stronger, and a height just over 7% lower, than those on graphite, against marks of 25% and 7%. It met our marks on 6 bond lengths in graphene's holes (1.2% off on average; 4 are EXAFS fits of N-doped carbon powders) and on adatoms' sites and magnetism (5 of 6 right, but not Co's site).", "known_errors": "The search can miss a lower path or minimum. A second one, with other random starts and twice the effort, moved 5 of 58 random cases' barriers by over 0.1 eV: one down by 0.4 eV (53%), and four up by 8 to 14%. Another learned potential led DFT to a barrier over 0.1 eV lower in 2 of 27 (by 4 to 5%), and to such a deeper minimum in 1 of 28 (by 7% of its binding). Cells about twice as large moved 10 barriers by 0.05 eV on average (1.5% of their mean, but 45% of the smallest), and their binding energies by up to 7%, though the cases that depend most on the k-mesh weren't among them. In 4 cases VASP, on the same structures, differed by up to 0.02 eV in the barrier (at most 8%) and up to 0.13 eV in the binding energy (29% of that one).", "definitions": "A minimum counts if the guest has pulled none of the sheet's atoms from its place and lies within 3.2 Å of the defect's axis, or else only where no other was found. A landing is the lowest such one that an atom dropped from that side relaxed into, which can lie within the sheet, or at which the proposed paths stopped at over 2.1 Å from the middle on that side, if the way from there has the same top. A barrier is the path's top over that landing, so it leaves out the energy to get away again afterwards. The binding energy is the free atom's and the empty sheet's, less that of the deepest minimum that counts, which needn't lie on the path. A height is over the sheet's middle plane, as that lies about the atom. The solid metal is fcc Cu.", "empty_sheet": {"cell": "W27S52", "unstrained_lattice_constant_A": 3.17, "faces_are_alike": true, "widest_straight_channel_radius_to_the_nuclei_A": 1.73, "cell_moment_muB": {"r²SCAN+rVV10": 0.0, "HSE06+rVV10": 0.0, "rev-vdW-DF2": 0.0, "RPBE": 0.0}, "highest_filled_and_lowest_empty_level_from_the_upper_vacuum_eV": {"r²SCAN+rVV10": [-5.91, -4.51], "HSE06+rVV10": [-6.19, -4.34]}, "about": "This is the lowest form that was found from starts near the plain cut. One whose atoms have hopped to other sites could be lower.", "largest_move_as_the_opening_relaxed_A": 0.19}, "free_atom_moment_muB": {"r²SCAN+rVV10": 1.0, "HSE06+rVV10": 1.0, "rev-vdW-DF2": 1.0, "RPBE": 1.0}, "energies": {"barrier_from_above_eV": {"r²SCAN+rVV10": 3.43, "HSE06+rVV10": 3.96, "rev-vdW-DF2": 3.53, "RPBE": 3.93}, "binding_energy_eV": {"r²SCAN+rVV10": 2.93, "HSE06+rVV10": 2.69, "rev-vdW-DF2": 2.5, "RPBE": 1.89}, "top_over_the_free_atom_eV": {"r²SCAN+rVV10": 0.5, "HSE06+rVV10": 1.28, "rev-vdW-DF2": 1.03, "RPBE": 2.05}, "deepest_minimum_over_the_solid_metal_eV": {"r²SCAN+rVV10": 1.21}, "top_over_the_solid_metal_eV": {"r²SCAN+rVV10": 4.64}, "deepest_minimum_over_an_adatom_on_the_perfect_sheet_eV": {"r²SCAN+rVV10": -1.48, "HSE06+rVV10": -1.73, "rev-vdW-DF2": -1.4, "RPBE": -1.35}, "top_over_an_adatom_on_the_perfect_sheet_eV": {"r²SCAN+rVV10": 1.95, "HSE06+rVV10": 2.24, "rev-vdW-DF2": 2.14, "RPBE": 2.58}}, "agreement": {"barrier_from_above": "The 4 functionals span 0.53 eV (15% of r²SCAN+rVV10's value), and agree on the sign.", "binding_energy": "The 4 functionals span 1.04 eV (35% of r²SCAN+rVV10's value), and agree on the sign.", "top_over_the_free_atom": "The 4 functionals span 1.55 eV (310% of r²SCAN+rVV10's value), and agree on the sign."}, "rates": {"about": "log₁₀ of the passages a second of an atom at the upper landing, by Arrhenius's law with an assumed, and not calculated, attempt frequency of 10¹³ per second. It leaves out getting away on the far side, and the atom's leaving by easier ways.", "at_100_C": {"r²SCAN+rVV10": -33.3, "HSE06+rVV10": -40.5, "rev-vdW-DF2": -34.7, "RPBE": -40.1, "spread_in_decades": 7.2}, "at_400_C": {"r²SCAN+rVV10": -12.7, "HSE06+rVV10": -16.6, "rev-vdW-DF2": -13.4, "RPBE": -16.4, "spread_in_decades": 4.0}}, "landing_from_above": {"height_A": 1.95, "nearest_neighbours_A": {"W": [2.57, 2.59, 2.59]}, "guest_hirshfeld_moment_muB": 0.07, "guest_bader_charge_e": 0.13, "largest_move_of_a_sheet_atom_A": 0.11, "cell_moment_muB": {"r²SCAN+rVV10": 1.0, "HSE06+rVV10": 1.0, "rev-vdW-DF2": 1.0, "RPBE": 1.0}, "highest_filled_and_lowest_empty_level_from_the_upper_vacuum_eV": {"r²SCAN+rVV10": [-4.81, -4.39], "HSE06+rVV10": [-5.11, -4.22]}}, "top_of_the_path": {"height_A": 0.0, "nearest_neighbours_A": {"W": [2.17, 2.17, 2.23]}, "guest_hirshfeld_moment_muB": 0.04, "guest_bader_charge_e": -0.61, "sheet_bonds_opened": ["W–W from 2.84 to 3.66 Å", "W–W from 2.84 to 4.00 Å", "W–W from 2.84 to 3.68 Å"], "largest_move_of_a_sheet_atom_A": 0.62, "cell_moment_muB": {"r²SCAN+rVV10": 1.0, "HSE06+rVV10": 1.0, "rev-vdW-DF2": 1.0, "RPBE": 1.0}, "highest_filled_and_lowest_empty_level_from_the_upper_vacuum_eV": {"r²SCAN+rVV10": [-5.22, -4.69], "HSE06+rVV10": [-5.57, -4.5]}, "energy_of_bending_the_sheet_alone_eV": 4.14}, "path": {"about": "From above to below, in r²SCAN+rVV10, without the finer mesh. Energies count from the landing from above, and the images' include the smearing's entropy.", "steps": [{"minimum_eV": 0.0, "height_A": 1.95, "nearest_neighbours_A": {"W": [2.57, 2.59, 2.59]}}, {"hop": "climbed", "top_eV": 3.46, "images_height_A": [1.95, 1.64, 0.96, 0.0, -0.67, -1.15, -1.67, -1.95], "images_eV": [0.0, 0.49, 2.47, 3.46, 3.05, 1.96, 0.4, 0.0], "images_cell_moment_muB": [1.0, 1.0, 1.0, 1.0, 1.0, 1.0, 1.0, 1.0]}, {"minimum_eV": 0.0, "height_A": -1.95, "nearest_neighbours_A": {"W": [2.57, 2.59, 2.59]}}], "crosses_this_far_from_the_axis_A": 0.2}, "structures": {"about": "Cartesian positions in Å, from r²SCAN+rVV10, of the guest and of 24 of the sheet's atoms about its way.", "cell": [[14.265, 8.236, 0.0], [-14.265, 8.236, 0.0], [0.0, 0.0, 17.0]], "empty": ["W 3.12 -1.80 0.00", "W 1.42 0.82 0.00", "S 3.05 0.02 1.56", "S 3.05 0.02 -1.56", "W 4.71 0.92 0.00", "W -1.42 0.82 0.00", "W -3.15 3.62 0.00", "S -1.54 2.64 1.56", "S -1.54 2.64 -1.56", "W 0.00 3.60 0.00", "S 1.54 2.64 1.56", "S 1.54 2.64 -1.56", "W 3.15 3.62 0.00", "W -1.56 -4.54 0.00", "W -3.12 -1.80 0.00", "S -1.51 -2.65 1.56", "S -1.51 -2.65 -1.56", "W 1.56 -4.54 0.00", "W 0.00 -1.64 0.00", "S 1.51 -2.65 1.56", "S 1.51 -2.65 -1.56", "W -4.71 0.92 0.00", "S -3.05 0.02 1.56", "S -3.05 0.02 -1.56"], "landing_from_above": ["Cu 0.05 -0.03 1.96", "W 3.11 -1.80 0.00", "W 1.46 0.92 0.00", "S 3.07 0.03 1.56", "S 3.06 0.02 -1.55", "W 4.72 0.92 0.00", "W -1.42 0.82 0.03", "W -3.14 3.62 0.01", "S -1.53 2.66 1.57", "S -1.52 2.64 -1.55", "W 0.02 3.63 0.01", "S 1.57 2.71 1.58", "S 1.56 2.70 -1.57", "W 3.16 3.65 0.00", "W -1.58 -4.56 0.00", "W -3.13 -1.83 0.01", "S -1.56 -2.71 1.58", "S -1.56 -2.70 -1.57", "W 1.56 -4.54 0.00", "W -0.07 -1.73 0.00", "S 1.51 -2.68 1.56", "S 1.52 -2.67 -1.55", "W -4.70 0.91 0.01", "S -3.07 0.00 1.57", "S -3.05 0.00 -1.55"], "top_of_the_path": ["Cu 0.15 -0.09 0.00", "W 3.09 -1.79 0.00", "W 1.88 1.22 0.00", "S 3.20 0.04 1.59", "S 3.20 0.04 -1.59", "W 4.81 0.92 0.00", "W -1.77 1.03 0.00", "W -3.17 3.69 0.00", "S -1.58 2.76 1.59", "S -1.58 2.76 -1.59", "W 0.03 3.64 0.00", "S 1.64 2.87 1.63", "S 1.64 2.87 -1.63", "W 3.21 3.76 0.00", "W -1.65 -4.66 0.00", "W -3.13 -1.85 0.00", "S -1.66 -2.86 1.63", "S -1.66 -2.86 -1.63", "W 1.61 -4.63 0.00", "W -0.11 -2.25 0.00", "S 1.57 -2.80 1.59", "S 1.57 -2.80 -1.59", "W -4.78 0.90 0.00", "S -3.18 -0.01 1.58", "S -3.18 -0.01 -1.58"]}, "run_times": ["relaxation with r²SCAN+rVV10 in our DFT code (3 atoms): 5 s on 8 vCPUs (AMD EPYC).", "starting structures, relaxed by the learned potential PET-MAD-S 1.6 (79 atoms): 45 s on 4 vCPUs (AMD EPYC).", "r²SCAN+rVV10 relaxations in our DFT code, with searches for lower electronic states, 17 runs (79 to 80 atoms): 65 to 178 s each on 16 vCPUs (AMD EPYC).", "a search for resting places and paths, by the learned potential PET-MAD-S 1.6 (80 atoms): 748 s on 8 vCPUs (Intel Xeon).", "r²SCAN+rVV10 climbing elastic band in our DFT code, with a search for lower electronic states at its top, 2 runs (80 atoms): 780 to 938 s each on 16 vCPUs (AMD EPYC).", "single points in our DFT code, with searches for lower electronic states, by r²SCAN+rVV10, rev-vdW-DF2, RPBE, 4 runs (1 to 80 atoms): 31 to 496 s each on 16 vCPUs (AMD EPYC).", "HSE06+rVV10 single point in our DFT code, started from r²SCAN+rVV10's, with searches for lower electronic states, 4 runs (1 to 80 atoms): 22 to 43 s each on one H200.", "single points in our DFT code, with searches for lower electronic states, by r²SCAN+rVV10 (79 atoms): 194 s on 16 vCPUs (AMD EPYC).", "r²SCAN+rVV10 relaxation of the solid metal in our DFT code (1 atoms): 8 s on 8 vCPUs (AMD EPYC)."]}